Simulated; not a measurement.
{"formula": "CdO", "space_group": "Fm-3m", "property": "point defect", "of": {"defect": "Ag on Cd's site"}, "method": {"name": "r²SCAN supercell at one k-point, searched from several starting structures in PBEsol, corrected for its size, and set against HSE06's band edges, with the energies of the states that are stable or nearly so from a larger supercell of 128 atoms", "program": "VASP 6.6.1, with our DFT code for the band edges and the permittivity, and pydefect 0.10.1 for the correction", "known_error": "Twenty-four acceptors' levels were 0.26 eV from measured ones on average, and mostly too deep; formation energies were 0.5 eV off for Schottky and Frenkel pairs, nearly all in halides, and a like calculation of neutral oxygen vacancies was 0.8 eV off; those tests had no larger supercell and no host whose gap r²SCAN closes."}, "notes": ["Where Ag has a partly filled d or f shell, its levels are less sure, since r²SCAN misplaces such a shell.", "O₂ is taken as no richer than at 1000 K and 1 bar, and all else is at 0 K.", "Only the nearest neighbours are listed, so longer bonds may be left out.", "The remaining notes are on the crystal's structure and ground state.", "The gap of an oxide of Zn, Cd, In or tetravalent Sn in r²SCAN is often half the real one."], "caution": "Some of these results are doubtful; see the notes after them.", "values": {"host_band_gap_eV": 0.9, "stable_charges": [1, 0], "further_charges_may_be_stable": true, "transition_levels": [{"charges": "+1/0", "above_valence_band_eV": null, "below_conduction_band_eV": null}], "formation_energy_with_fermi_level_at_valence_band_top_eV": {"+1": 0.27, "0": null}, "formation_energy_with_fermi_level_in_mid_gap_eV": 0.72, "growth_for_these_energies": {"favours_the_defect": "most", "chemical_potentials_from_elements_at_0_K_eV": {"Ag": 0.0, "Cd": -1.41}, "in_equilibrium_with": ["elemental Ag", "O₂ gas at 1000 K and 1 bar"]}}, "structure": {"cell": {"a": 4.706}, "sites": [["Cd", "4a", 0, 0, 0], ["O", "4b", 0.5, 0.5, 0.5]], "relaxed_in": "r²SCAN", "starting_structure": "a measured one from the Crystallography Open Database"}, "ground_state": {"method": "r²SCAN", "program": "our DFT code", "energy_above_hull_meV_per_atom": 0, "magnetic_order": "none"}, "notes_on_the_results": {"notes": ["Charges from +1 to −3 were calculated, in a supercell of 54 atoms whose images lie 10.0 Å apart. There, at one mean-value k-point, away from Γ, VASP relaxed 15 defect structures with PBEsol, and then, with r²SCAN, the best at each charge that the defect held. A relaxation stops, often at its first step in the second functional, once it is predicted to gain under 4 meV more in the first or 8 meV in the second, and that gain is counted. One that runs out of steps may have up to 50 meV left. The size correction (after Kumagai and Oba) uses a static permittivity of 17.4. That permittivity may not be converged.", "Aligned by the mean electrostatic potential, HSE06's valence-band top lies 0.71 eV below r²SCAN's, and its conduction-band bottom 0.13 eV above r²SCAN's, whose gap is 0.06 eV with the supercell's settings. Unless it is said below, a deep level stays put while those edges move, so its depth changes by that edge's shift.", "With r²SCAN, VASP also relaxed the states that are stable or nearly so in a larger supercell, of 128 atoms whose images lie 13.3 Å apart, and corrected them likewise. That changed their energies by +0.06 eV at +1 and +0.04 eV at 0. The results include those changes, while the structures and any other state's energy are the first cell's. Counting from the valence-band top, the first cell alone gave (+1/0) not settled.", "The level (+1/0) isn't settled: at a charge of 0, not every starting structure settled in the search for a distortion that traps its electron. It isn't known whether the defect can turn negative.", "At a charge of +1, it has 4 O at 2.07 to 2.10 Å, where Cd had 6 O at 2.35 Å (of which 2 O are now 2.60 Å away).", "These further numbers aren't settled. By r²SCAN's own states, at +1, 0 and −1, (+1/0) lies 0.09 eV inside the conduction band.", "These numbers aren't settled, and are only for information. With the Fermi level at the valence-band top, the formation energy came out at 1.16 eV or less at a charge of 0. A bound isn't a run's energy, but that of the next charge with a weakly bound carrier added.", "With the Fermi level at the valence-band top, the formation energy is 2.72 eV at a charge of −1. By these runs that charge is never stable, and in a larger cell the defect may not keep it.", "The remaining notes are on the crystal's structure and ground state.", "Learned potentials relaxed some other structures of this formula and put them higher, and DFT didn't calculate them, so one may still be lower."]}, "run_times": {"this_property": ["Our DFT code, r²SCAN single point, 2 runs (2 atoms): 4 s (7×7×7 k-mesh) and 4 s (11×11×11 k-mesh) on 4 vCPUs (AMD EPYC).", "Our DFT code, r²SCAN single point with band energies, 3 runs (2 atoms): from 6 s (10×10×10 k-mesh, bands at 5 k-points) to 7 s (10×10×10 k-mesh, bands at 146 k-points) on 4 vCPUs (Intel Xeon), summing to 19 s.", "Our DFT code, HSE06 single point (2 atoms, 8×8×8 k-mesh): 4 s on 16 vCPUs (AMD EPYC).", "Our DFT code, r²SCAN DFPT Γ-point phonons, permittivity and Born charges with their ground state (2 atoms, 10×10×10 k-mesh, further k-points of its own for the field's response): 27 s on 4 vCPUs (Intel Xeon).", "pydefect, finite-size charge corrections, 19 runs: 2 to 3 s each on 4 vCPUs, summing to 39 s.", "Its runs, timed or not, include those on the perfect crystal, and any on an element, but not those behind its hull of competing phases."]}}